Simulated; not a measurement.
{"formula": "CaAg2Au4Ga", "space_group": "R-3m", "property": "orbital make-up of the electronic states", "method": {"name": "r²SCAN, with Löwdin's projections of the states", "program": "our DFT code", "known_error": "In our tests on 61 crystals, our DFT code and VASP agreed within 0.05 eV on a centre and 1 point on a share nine times in ten, but another choice of orbitals often changes a share by 10 to 60% of itself, and typically moves a centre by 0.1 eV, or by 0.3 for an early metal's d and 0.7 for a metal's p."}, "notes": ["Our DFT code projects the states on free atoms' orbitals, made orthogonal by Löwdin's method, and our own script averages over energy, so counts and shares are approximate.", "A shell's centre is the mean energy of the middle 80% of its filled states, over all its element's atoms, and its marks are the means around their 10% and 90% points. Its count includes its share of the bonds, so a formally empty shell has one too.", "Energies are from the Fermi level, and states are counted down to −12 eV, or −17 for Ga 4s and Ga 4p. A shell may have gaps between its marks, so its centre is a mean and needn't be a level. Weight in a distant band can pull a mark far out, and the centre too.", "Densities of states are of both spins, and are converged to about 5%, except beside narrow peaks and in dips. Those at the Fermi level are averaged over about 0.1 eV, so beside a steep edge they take in its tail.", "The empty d shell of Ca is projected on for the shares, and not for the counts.", "The d shell of Ca is wide enough to take in part of the neighbours' states, so its weight at the Fermi level can be too high.", "These states are calculated without spin–orbit coupling, which would split Au 5d."], "caution": "Some of these results are doubtful; see the notes after them.", "values": {"filled_shells": {"Ag 4d": {"electrons_per_atom": 9.9, "centre_eV": -4.73, "lower_mark_eV": -6.0, "upper_mark_eV": -3.3}, "Au 5d": {"electrons_per_atom": 9.7, "centre_eV": -4.61, "lower_mark_eV": -6.0, "upper_mark_eV": -3.2}, "Ga 4s": {"electrons_per_atom": 1.4, "centre_eV": -6.64, "lower_mark_eV": -9.2, "upper_mark_eV": -1.0}, "Ga 4p": {"electrons_per_atom": 2.6, "centre_eV": -3.89, "lower_mark_eV": -6.8, "upper_mark_eV": -0.6}}, "states_at_the_fermi_level_per_eV_per_atom": 0.25, "mean_states_per_eV_per_atom_in_ranges_from_the_fermi_level": {"−1.5 to 0 eV": 0.3, "−0.3 to 0 eV": 0.27, "0 to 0.3 eV": 0.24, "0 to 1.5 eV": 0.28}, "shares_at_the_fermi_level_percent": {"Ga 4p": 16, "Ca 3d": 15, "Au 5d": 12, "Ga 4s": 6, "Ag 4d": 4, "the rest": 48}, "states_at_the_fermi_level_per_eV_per_atom_of_its_element": {"Ca 3d": 0.29, "Ag 4d": 0.039, "Au 5d": 0.06, "Ga 4s": 0.12, "Ga 4p": 0.32}}, "structure": {"cell": {"a": 4.749, "c": 22.813}, "sites": [["Ca", "3a", 0, 0, 0], ["Ag", "6c", 0, 0, 0.259], ["Au", "6c", 0, 0, 0.1346], ["Au", "6c", 0, 0, 0.3884], ["Ga", "3b", 0, 0, 0.5]], "relaxed_in": "r²SCAN", "starting_structure": "a calculated one from the Alexandria database"}, "ground_state": {"method": "r²SCAN", "program": "our DFT code", "energy_above_hull_meV_per_atom": 118, "magnetic_order": "none"}, "notes_on_the_results": {"notes": ["Within 1.5 eV of the Fermi level the density of states, per eV and atom and averaged over about 0.1 eV, is highest (0.37) at the upper end of that range. Within 1.5 eV of the Fermi level it is lowest (0.23) at +0.20 eV.", "The rest of the states lies in shells that aren't named, such as most elements' outer s, or in no orbital, as between the atoms. At the Fermi level it is so large that the named shells are a poor description. Most metals' empty p shells aren't projected on, so their neighbours' counts and shares take in part of that weight."]}, "run_times": {"this_property": ["Our DFT code, r²SCAN single point with density of states, 2 runs (8 atoms, 9×9×9 k-mesh, 16×16×16 k-mesh for the density of states): 19 to 27 s each on 16 vCPUs.", "Of these, the runs added for the analysis of the shells (methods run: r²SCAN) used 7.2 vCPU-minutes.", "Of these, the runs added for the analysis of the Fermi level (methods run: r²SCAN) used 5.1 vCPU-minutes.", "A calculation may also rest on runs that weren't added for it."]}}